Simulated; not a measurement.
{"formula": "FeNi5Pd12", "space_group": "Cmmm", "property": "plasma frequency and Fermi velocity", "method": {"name": "r²SCAN", "program": "The DFT code and BoltzTraP2 26.3.1", "known_error": "In our tests on 28 metals, its plasma frequencies missed the measured ones by 13% in the median and were mostly too high, most of all in the magnets Fe and FeSn, at 1.7 and 2.6 times the measured."}, "notes": ["The sums over the Fermi surface are at 300 K, without spin–orbit coupling. The plasma frequency is Drude's, unscreened. All electrons are taken to have one mean free path λ, which isn't calculated. Correlations that make electrons heavier are left out.", "These are the figures of the magnetic order that is given, and can change much with that order.", "The remaining notes are on the crystal's structure and ground state.", "r²SCAN puts the magnetic metals Cr, Fe and Co too low in energy beside many of their compounds, so one that has been made can seem unstable, most of all where that element is among its competing phases.", "r²SCAN can give a metal moments that are too large, or that the real one lacks, and can choose the wrong order."], "caution": "Some of these results are doubtful; see the notes after them.", "values": {"plasma_frequency_eV": 5.52, "rms_fermi_velocity_1e5_m_per_s": 4.75, "resistivity_times_mean_free_path_1e-16_ohm_m2": 10.1, "lowest_plasma_frequency_eV": 5.35, "highest_plasma_frequency_eV": 5.83, "resistivity_times_mean_free_path_along_best_axis_1e-16_ohm_m2": 8.85, "resistivity_times_mean_free_path_along_worst_axis_1e-16_ohm_m2": 11.6, "spin_polarisation_of_current_percent": 44}, "structure": {"cell": {"a": 10.936, "b": 11.625, "c": 3.877}, "sites": [["Fe", "2a", 0, 0, 0], ["Ni", "2c", 0.5, 0, 0.5], ["Ni", "4i", 0, 0.3322, 0], ["Ni", "4j", 0, 0.1654, 0.5], ["Pd", "4g", 0.3457, 0, 0], ["Pd", "4h", 0.1588, 0, 0.5], ["Pd", "8p", 0.1572, 0.1664, 0], ["Pd", "8q", 0.1558, 0.333, 0.5]], "relaxed_in": "r²SCAN", "starting_structure": "a calculated one from the Alexandria database"}, "ground_state": {"method": "r²SCAN", "program": "dft", "energy_above_hull_meV_per_atom": 2, "magnetic_order": "ferromagnetic"}, "notes_on_the_results": {"notes": ["The plasma frequency is 5.83 eV along b, 5.38 along a and 5.35 along c, with a root mean square of 5.52.", "The resistivity times λ is 8.85 × 10⁻¹⁶ Ω m² along b, 10.2 along c and 11.6 along a, with a harmonic mean of 10.1.", "The mean plasma frequency is 4.69 eV for the majority spin and 2.91 eV for the minority spin, which add in squares. In these sums the two spins have 0.12 and 0.59 states per eV and atom, with root-mean-square velocities of 10.0 and 2.74 × 10⁵ m/s. With one relaxation time, the current's spin polarisation is 44%, in favour of the majority spin.", "A check of the slopes at some points suggests that the interpolation makes the plasma frequency about 6% too low."]}, "run_times": {"this_property": ["r²SCAN single point with band energies, 130 runs (18 atoms, 900 k-points, spin-polarised): from 43 s (bands at 60 k-points) to 5.2 min (bands at 196 k-points) on 16 vCPUs, summing to 4.8 h.", "BoltzTraP2, band interpolation and Boltzmann transport, 5 runs (18 atoms, 29 bands): from 35 s (60 irreducible k-points) to 86 s (2,592 irreducible k-points) on 4 vCPUs (AMD EPYC), summing to 4.2 min.", "BoltzTraP2, band interpolation and Boltzmann transport, 2 runs (18 atoms, 29 bands): 3.9 min (7,043 irreducible k-points) and 16 min (14,190 irreducible k-points) on 32 vCPUs.", "Together these used 87 vCPU-hours."]}}